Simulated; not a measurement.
{"formula": "Cu2CdSiTeSe3", "space_group": "Cm", "property": "Seebeck coefficient against doping and temperature", "of": {"carriers": "holes"}, "method": {"name": "Boltzmann equation at a constant relaxation time, on r²SCAN's bands with spin–orbit coupling", "program": "The DFT code and BoltzTraP2 26.3.1", "known_error": "In our tests on 18 doped crystals with gaps under 1 eV in r²SCAN, it missed 76 measured coefficients by 24 μV/K in the median, and nine in ten by under 100."}, "notes": ["BoltzTraP2 interpolated the bands from 358 k-points that symmetry leaves distinct, and misses further points near the edges by about 1 meV.", "Each mass is that of one parabolic band with as many holes and the same conductivity or Seebeck coefficient. Those are of the holes alone, and count the undoped crystal's own among them.", "The values without an axis are for grains of all orientations side by side. In so low a symmetry the axes are the conductivity's principal ones, which are found anew at each doping and temperature.", "While one sign of carrier conducts, the coefficient depends on how the relaxation time changes with energy, and not on its length. The second set of values has scattering in proportion to the density of states, which in doped crystals missed measurements by more, nearly always falling short, and sometimes had the wrong sign.", "Doping only moves the Fermi level in the static crystal's bands, which is crude at 10²¹ per cm³. Phonon drag and polarons are left out, and whether the crystal can be so doped or so heated isn't calculated.", "The remaining notes are on the crystal's structure and ground state.", "r²SCAN puts Cu's and Ag's filled d levels too high, so such a compound's gap is typically 0.6 to 1.1 eV too narrow, and can close."], "caution": "Some of these results are doubtful; see the notes after them.", "structure": {"cell": {"a": 8.287, "b": 8.237, "c": 6.878, "beta": 126.03}, "sites": [["Cu", "4b", 0, 0.2373, 0], ["Cd", "2a", 0.4943, 0, 0.4776], ["Si", "2a", 0.9767, 0, 0.4798], ["Te", "2a", 0.3524, 0, 0.7599], ["Se", "2a", 0.8913, 0, 0.7448], ["Se", "4b", 0.3576, 0.2779, 0.2237]], "relaxed_in": "r²SCAN", "starting_structure": "a calculated one from the Open Quantum Materials Database"}, "values": {"net_doping_per_cm3": [1e+18, 1e+19, 1e+20, 1e+21], "seebeck_coefficient_microvolt_per_K": {"300 K": [469, 285, 151, 76], "600 K": [632, 448, 269, 132], "900 K": [-20, 499, 340, 170]}, "seebeck_coefficient_with_scattering_by_density_of_states_microvolt_per_K": {"300 K": [342, 160, 53, 19], "600 K": [275, 295, 131, 43], "900 K": [-377, -90, 193, 74]}, "seebeck_coefficient_by_axis_microvolt_per_K": {"best conducting": {"300 K": [464, 280, 151, 82], "600 K": [640, 452, 275, 135], "900 K": [74, 511, 342, 168]}, "second": {"300 K": [461, 278, 145, 63], "600 K": [613, 430, 250, 114], "900 K": [-63, 476, 320, 155]}, "third": {"300 K": [504, 315, 163, 79], "600 K": [644, 467, 283, 145], "900 K": [-115, 504, 360, 192]}}, "conductivity_over_relaxation_time_1e18_per_ohm_m_s": {"300 K": [0.043, 0.41, 3.4, 28], "600 K": [0.033, 0.32, 3.0, 26], "900 K": [0.092, 0.28, 2.6, 23]}, "conductivity_over_relaxation_time_by_axis_1e18_per_ohm_m_s": {"best conducting": {"300 K": [0.064, 0.6, 4.9, 44], "600 K": [0.048, 0.48, 4.5, 41], "900 K": [0.11, 0.42, 4.0, 36]}, "second": {"300 K": [0.045, 0.42, 3.4, 23], "600 K": [0.031, 0.3, 2.8, 21], "900 K": [0.087, 0.24, 2.2, 18]}, "third": {"300 K": [0.019, 0.19, 1.9, 17], "600 K": [0.018, 0.18, 1.8, 16], "900 K": [0.074, 0.17, 1.6, 15]}}, "undoped_seebeck_coefficient_microvolt_per_K": {"600 K": -384, "900 K": -262}, "undoped_seebeck_coefficient_with_scattering_by_density_of_states_microvolt_per_K": {"600 K": -520, "900 K": -331}, "undoped_seebeck_coefficient_by_axis_microvolt_per_K": {"best conducting": {"600 K": -310, "900 K": -217}, "second": {"600 K": -403, "900 K": -281}, "third": {"600 K": -454, "900 K": -297}}, "undoped_conductivity_over_relaxation_time_1e18_per_ohm_m_s": {"600 K": 0.0082, "900 K": 0.13}, "undoped_conductivity_over_relaxation_time_by_axis_1e18_per_ohm_m_s": {"best conducting": {"600 K": 0.0089, "900 K": 0.15}, "second": {"600 K": 0.0083, "900 K": 0.13}, "third": {"600 K": 0.0073, "900 K": 0.11}}, "undoped_carriers_of_each_sign_per_cm3": {"600 K": 3.5e+16, "900 K": 6.7e+17}, "fermi_level_below_the_valence_band_top_eV": {"300 K": [-0.07, 0.0, 0.08, 0.23], "600 K": [-0.22, -0.1, 0.03, 0.2], "900 K": [-0.39, -0.24, -0.05, 0.16]}, "conductivity_mass_in_electron_masses": {"300 K": [0.66, 0.69, 0.82, 1.0], "600 K": [0.87, 0.88, 0.93, 1.1], "900 K": [1.0, 1.1, 1.1, 1.2]}, "seebeck_mass_in_electron_masses": {"300 K": [0.83, 0.9, 1.3, 2.6], "600 K": [1.6, 1.6, 1.8, 2.5], "900 K": [2.1, 2.1, 2.2, 2.4]}, "highest_power_factor_over_relaxation_time_1e10_W_per_m_K2_s": {"300 K": 16, "600 K": 45, "900 K": 67}, "doping_at_that_power_factor_per_cm3": {"300 K": 1e+21, "600 K": 1e+21, "900 K": 1e+21}, "seebeck_coefficient_at_that_power_factor_microvolt_per_K": {"300 K": 76, "600 K": 132, "900 K": 170}, "with_a_coefficient_of_at_least_100_microvolt_per_K": {"highest_power_factor_over_relaxation_time_1e10_W_per_m_K2_s": {"300 K": 13}, "doping_at_that_power_factor_per_cm3": {"300 K": 4e+20}, "seebeck_coefficient_at_that_power_factor_microvolt_per_K": {"300 K": 101}}, "gap_of_these_bands_eV": 0.63}, "ground_state": {"method": "r²SCAN", "program": "dft", "energy_above_hull_meV_per_atom": 21, "magnetic_order": "none"}, "notes_on_the_results": {"notes": ["The undoped crystal's own electrons and holes change the coefficient by 10 μV/K or more up to 10¹⁸ per cm³ at 600 K and up to 10¹⁹ at 900 K, and the second set's often at heavier doping and lower temperature too. Those values, of which some even have their sign reversed, hang on the gap, and on giving electrons and holes the same relaxation time. r²SCAN usually makes a gap too narrow. HSE06 gives these bands a gap of 1.28 eV.", "The bands have a gap of 0.63 eV, against a gap of 0.69 eV without spin–orbit coupling.", "Within 0.3 eV of their top, the valence bands have maxima at Γ (one valley), at Γ (one valley, 0.08 eV lower) and at Γ (one valley, 0.26 eV lower).", "The undoped values hang on the gap, and the coefficient above all on the assumption that electrons and holes have the same relaxation time. At 600 K they hold only for a perfect crystal, since a real one's defects can outnumber so few carriers. At 300 K the gap is too wide for the sums to give them.", "The highest power factor is sought among the dopings of 10¹⁷ to 10²¹ per cm³ that give the coefficient the carriers' own sign, and leave the Fermi level within 0.5 eV of the gap. At 300, 600 and 900 K it is still rising at one of those limits. At 300 K its coefficient is under 100 μV/K in size, so the carriers' own conduction of heat would leave a poor thermoelectric."]}, "run_times": {"this_property": ["r²SCAN+SOC single point with band energies, 4 runs (8 atoms, 5×5×5 k-mesh): from 35 s (bands at 42 k-points) to 66 s (bands at 183 k-points) on 16 vCPUs (AMD EPYC), summing to 3.4 min.", "BoltzTraP2, band interpolation and Boltzmann transport (8 atoms, 12 bands, 358 irreducible k-points): 21 s on 4 vCPUs (Intel Xeon).", "BoltzTraP2, band interpolation and search for valleys (8 atoms, 12 bands, 358 irreducible k-points): 22 s on 4 vCPUs (Intel Xeon).", "Together these used 58 vCPU-minutes."]}}